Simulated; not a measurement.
{"formula": "ZrIBr2", "space_group": "Ama2", "property": "magnetic ground state among collinear orders", "method": {"name": "r²SCAN+rVV10", "program": "dft", "known_error": "On insulators without a U in our tests, it told rightly whether a magnet has a net moment or is an antiferromagnet in 124 of 135, missed measured ordered moments by 0.4 μB on average, and gave an order to 9 of 22 that really have none. Its competing phases and elements may have used any of our builds. Put on one zero, their energies agreed within 0.13 meV per atom in nine of ten, but about one magnetic run in fifty ended in another state."}, "notes": ["The moments are spins alone, and a site's is that within a sphere whose radius is about 0.4 of its atom's shortest bond.", "The values with spin–orbit coupling rest on a further run, with no atom moved and the spins started along c. All the others leave it out.", "The ground state's two gaps alone don't show whether spin–orbit coupling has inverted the bands."], "caution": "Some of these results are doubtful; see the notes after them.", "structure": {"cell": {"a": 6.307, "b": 6.821, "c": 12.45}, "sites": [["Zr", "4a", 0, 0, 0], ["I", "4b", 0.25, 0.1854, 0.1665], ["Br", "4b", 0.25, 0.1621, 0.8464], ["Br", "4b", 0.25, 0.1796, 0.4911]], "relaxed_in": "r²SCAN+rVV10", "starting_structure": "a calculated one from the Open Quantum Materials Database"}, "values": {"magnetic_order": "antiferromagnetic", "kind_of_order_is_decided_in_this_method": true, "net_moment_μB_per_formula_unit": 0.0, "site_moments_μB": {"Zr": [0.16, -0.16]}, "with_spin_orbit": {"sizes_of_spin_moments_μB": {"Zr": 0.18}}, "without_it_on_the_same_k_points": {"sizes_of_spin_moments_μB": {"Zr": 0.18}}, "list_of_orders": [{"order": "the ground state's order (spins opposed in all of the Zr–Zr pairs at 3.15 Å, all at 6.82 Å and half at 7.10 Å)", "energy_meV_per_magnetic_atom": -8.5}, {"order": "spins opposed in all of the Zr–Zr pairs at 3.15 Å, none at 6.82 Å and all at 7.10 Å", "energy_meV_per_magnetic_atom": -6.7}, {"order": "spins opposed in all of the Zr–Zr pairs at 3.15 Å, none at 6.82 Å and none at 7.10 Å", "energy_meV_per_magnetic_atom": -6.2}, {"order": "parallel spins (0.1 μB on Zr)", "energy_meV_per_magnetic_atom": 0}]}, "ground_state": {"method": "r²SCAN+rVV10", "program": "dft", "energy_above_hull_meV_per_atom": 7}, "notes_on_the_results": {"notes": ["By their coarse meshes of k-points, the list's energies can be several meV off.", "Spins are opposed in all of the Zr–Zr pairs at 3.15 Å.", "This is the lowest state found from ten collinear starts. The list's distances and energies, per Zr, are from rougher runs with fewer k-points, on the structure relaxed from parallel spins. With the two compared states relaxed and with the full k-points, this state lies 6.9 meV per Zr below parallel spins. The list leaves out the state without moments, which lies at +2.3.", "In r²SCAN+rVV10, a gap as narrow as this crystal's is often half the real one, or less."]}}